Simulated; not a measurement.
{"formula": "YVS3", "space_group": "Pnma", "property": "refractive index and optical absorption", "method": {"name": "r²SCAN by independent particles, moved to HSE06's gap, without excitons, local fields, phonons or spin–orbit coupling", "program": "dft", "known_error": "We have no test on magnets, and in our tests on 54 other crystals with direct gaps over 1.2 eV, it missed the refractive index measured below the gap by 3% on average."}, "notes": ["HSE06 can open a false gap in a magnetic chalcogenide, pnictide or intermetallic compound of V, Cr, Fe, Co or Ni that is really a metal, or make a real gap far too wide: in one of our tests three times the measured one.", "The onsets share the error of HSE06's gap. In our tests on 44 magnetic insulators of 3d metals, HSE06 missed the measured gap, mostly an edge of absorption, by 0.7 eV on average, and was usually too wide.", "Coordinates of k are in the reciprocal axes of the conventional cell.", "The remaining notes are on the crystal's structure and ground state.", "r²SCAN can choose the wrong magnetic order, or give one to a crystal that really has none."], "caution": "Some of these results are doubtful; see the notes after them.", "structure": {"cell": {"a": 6.804, "b": 9.085, "c": 6.239}, "sites": [["Y", "4c", 0.1023, 0.25, 0.4586], ["V", "4a", 0, 0, 0], ["S", "4c", 0.4697, 0.25, 0.6301], ["S", "8d", 0.1868, 0.56, 0.6747]], "relaxed_in": "r²SCAN", "starting_structure": "a calculated one from the Alexandria database"}, "values": {"refractive_index_at_long_wavelengths": 3.35, "electronic_permittivity": 11.2, "refractive_index_at_589_nm": 2.36, "refractive_index_at_589_nm_by_polarisation": {"along a": 2.23, "along b": 2.51, "along c": 2.35}, "birefringence_at_long_wavelengths": 0.261, "birefringence_at_589_nm": 0.279, "abbe_number": null, "onset_of_direct_absorption_at_1_per_μm_eV": 1.11, "onset_above_band_gap_eV": 0.0, "onset_of_direct_absorption_at_10_per_μm_eV": 1.26, "direct_absorption_at_589_nm_per_μm": 5.3, "efficiency_of_an_ideal_solar_cell_0.5_μm_thick_by_direct_absorption_percent": 33.0}, "ground_state": {"method": "r²SCAN", "program": "dft", "energy_above_hull_meV_per_atom": 31, "magnetic_order": "ferromagnetic"}, "notes_on_the_results": {"notes": ["Every transition is moved up by 0.85 eV, which makes the least direct gap 1.11 eV, as in HSE06. That is also its band gap.", "The transition across r²SCAN's least direct gap, at a point near k = (0, 0.31, 0.4), is forbidden or nearly so: its Kane energy 2|p|²/m is under 0.01 eV. The first transition at that point whose mean Kane energy is 1 eV or more lies 2.32 eV higher.", "Up to 8 eV, the mean ε₂, smoothed by 0.1 eV, has peaks of 13 at 1.4 eV and 9.4 at 6.4 eV.", "Light of 589 nm lies above the direct gap, so the index there is the real part of a complex one, which we haven't tested and which can change fast with the wavelength. The mean index rises by 1.0667 from 656 to 486 nm, for an Abbe number of 1.3, which doesn't count, since the crystal absorbs at or near those wavelengths.", "Sunlight (AM1.5G) offers 44.1 mA/cm² above the band gap of 1.11 eV, of which a film 500 nm thick on a mirror, with no reflection at its front, absorbs 43.9. With only the radiative loss of a perfect absorber with that gap, a film's efficiency would be 33.0%. That is as uncertain as the absorption near the edge.", "The shift exceeds the gap that it corrects, so the strength of the absorption near the edge is uncertain. Where that absorption is strong, the index is uncertain too, even at long wavelengths. In a magnet one shift for all transitions is crude, and those within an ion's own shell, which colour many such crystals, are missing.", "The remaining notes are on the crystal's structure and ground state.", "Calculated moments can open a gap as narrow as this crystal's in one that is really a metal, as r²SCAN's do in TaSe₂, though a real gap may also be wider."]}, "run_times": {"this_property": ["HSE06 single point with band energies (20 atoms, 24 k-points, bands at 6 k-points, spin-polarised): 82 s on 16 vCPUs (AMD EPYC).", "r²SCAN single point with independent-particle optics (20 atoms, 128 k-points, 203 bands, k·p interpolation between the k-points, spin-polarised): 81 s on 16 vCPUs (AMD EPYC).", "r²SCAN single point with independent-particle optics (20 atoms, 128 k-points, 1 k-point for the optics, 65 empty bands, spin-polarised): 70 s on 16 vCPUs (AMD EPYC).", "Together these used 62 vCPU-minutes."]}}